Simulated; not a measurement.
{"formula": "BiRhS", "space_group": "P2_13", "property": "large polarons", "method": {"name": "r²SCAN, by Fröhlich's model and Feynman's solution of it, from the band masses, the Born charges and the vibrations at Γ", "program": "dft", "known_error": "In our tests on six simple semiconductors and halides, the electrons' coupling lay within 20% of the value that follows from measurements in five (listed by Devreese, arXiv:cond-mat/0004497) and was half of it in CuCl (whose measured phonon we took from memory), and holes, edges of d or f bands and compounds of Pb, Bi or Po weren't tested."}, "notes": ["Spin–orbit coupling is left out. Where the edge is made of the p, d or f levels of Bi, it can change a mass severalfold, and the other values change with the mass.", "Masses are in electron masses, at the polar phonons' energy from each band edge, and α is the Fröhlich coupling. The model leaves out short-range forces, which can trap a carrier whatever its α.", "Here k is in the reciprocal vectors of the cell that is given.", "The remaining notes are on the crystal's structure and ground state.", "The ground state's two gaps alone don't show whether spin–orbit coupling has inverted the bands.", "Without spin–orbit coupling, the gap in r²SCAN of a compound of Pb, Bi or Po can be far wider than the real one, as it is in PbTe and Bi₂Te₃.", "With spin–orbit coupling a gap in r²SCAN is usually too narrow, unless the bands are inverted, so it needn't be nearer the real one than the gap without."], "caution": "Some of these results are doubtful; see the notes after them.", "values": {"electron_frohlich_coupling": null, "electron_polaron_binding_meV": null, "electron_polaron_mass_m_e": null, "hole_frohlich_coupling": 0.15, "hole_polaron_binding_meV": 3.3, "hole_polaron_mass_m_e": 0.39, "mean_longitudinal_polar_phonon_meV": 22}, "structure": {"cell": {"a": 6.183}, "sites": [["Bi", "4a", 0.3723, 0.3723, 0.3723], ["Rh", "4a", 0.0205, 0.0205, 0.0205], ["S", "4a", 0.6185, 0.6185, 0.6185]], "relaxed_in": "r²SCAN", "starting_structure": "a calculated one from the Materials Project"}, "ground_state": {"method": "r²SCAN", "program": "dft", "energy_above_hull_meV_per_atom": 0, "magnetic_order": "none"}, "notes_on_the_results": {"notes": ["ε∞ is 24.54 and ε₀ is 32.1, and 1/ε∞ − 1/ε₀, as a mean over directions, is 0.00962. The longitudinal polar modes that screen most lie between 12 and 24 meV.", "Electrons, at a point near k = (0.46, 0.46, 0.46): the conductivity mass is 0.56, and α uses ⟨√m⟩² = 0.63, over 2 bands. Summed over the polar modes, α is 0.19, and with a mean phonon of 22 meV the length √(ħ/2mω) is 16.6 Å. The polaron is bound by 4.2 meV, and its mass is 0.58. With the band's anisotropy, the coupling is taken to add to the polaron's mass as α = 0.21 would in a round band. By direction and band, the masses run from about 0.28 to 1.2 or more, so one mass stands for them only roughly. None of these numbers for the electrons counts as a value, since in r²SCAN another valley at a point near k = (0.16, 0, 0), or a flat stretch of the band, lies within 0.05 eV of their edge, and the model leaves that out.", "Holes, at a point near k = (0.39, 0, 0.33): the conductivity mass is 0.38, and α uses ⟨√m⟩² = 0.39. Summed over the polar modes, α is 0.15, and with a mean phonon of 22 meV the length √(ħ/2mω) is 21.2 Å. The polaron is bound by 3.3 meV, and its mass is 0.39.", "With so narrow a calculated gap, ε∞ and a light band's mass can be far off, and the polarons' values with them.", "Spin–orbit coupling may invert the bands, and these values, which leave it out, could then be far off."]}, "run_times": {"this_property": ["r²SCAN DFPT Γ-point phonons, permittivity and Born charges with their ground state (12 atoms, 5×5×5 k-mesh, 5×5×5 k-mesh for the density and further k-points of its own for the field's response): 50 s on 16 vCPUs (AMD EPYC).", "r²SCAN single point with band energies, 2 runs (12 atoms, 5×5×5 k-mesh): 12 s (bands at 197 k-points) and 14 s (bands at 134 k-points) on 16 vCPUs (AMD EPYC).", "r²SCAN single point with band energies, 5 runs (12 atoms, 5×5×5 k-mesh): from 9 s (bands at 1 k-point) to 12 s (bands at 7 k-points) on 4 vCPUs (AMD EPYC), summing to 54 s.", "Together these used 24 vCPU-minutes."]}}